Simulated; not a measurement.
{"material": "BeO with Mg on 25% of the cation sites, stress-free", "series": ["Wurtzites with 12 Mg on cation sites, in a cell of 48 formula units, stress-free: the host changes", "BeO with n Mg on cation sites, in a cell of 48 formula units, stress-free: the number n changes"], "method": "Plane-wave PAW DFT in our DFT code, with static nuclei, in a neutral periodic cell of 48 formula units, Be36Mg12O48. Structures were searched with the learned potential PET-MAD, which also proposed the steps, and relaxed on r²SCAN+rVV10's forces at the k-point (¼, ¼, ¼). Values in r²SCAN, PBEsol and LDA are each relaxed again in that functional, on its own lattice, and HSE06's are single points on the r²SCAN+rVV10 structures. Energies, gaps and charges are taken on four k-points that include Γ, after a search for lower electronic states, which also tries spin in the main method, and in the others if the gap is narrow. A gap is between the last filled and the first empty level there, a defect's included. The smooth cutoff is centred at 570 eV, or 510 eV in HSE06. The cell's size and c/a are free, and it keeps its hexagonal or cubic shape. The cations are in one fixed quasi-random arrangement. Coordinations are Hoppe's effective ones, with their weighted bond lengths. The layered structure is the wurtzite's own cell, relaxed with each column's mean buckling held at zero, so it needn't be a minimum. Rock salt and zinc blende have a quasi-random arrangement of their own. Two cells' levels are lined up by the mean electrostatic potential at their O atoms. There is no vibrational, surface or interface energy.", "known_errors": ["The checks against measurements give mean differences, for r²SCAN+rVV10 unless another method is named. Our marks were set beforehand. A value's is in brackets, and changes between compositions or stresses have to be within 50% of their size, with 80% going the right way.", "The lattice constant a, against AlScN and GaScN films: 0.8% off on 13 values (mark 1%); the changes are 31% off; 9 of 9 go the right way. This met our marks.", "The ratio c/a, against AlScN, AlBN, GaScN and ZnMgO films: 0.9% off on 20 values (mark 1.5%); the changes are 33% off; 12 of 12 go the right way. This met our marks.", "The HSE06 gap, against AlScN, AlBN, AlYN and ZnMgO films: 12% off on 13 values (mark 10%); the changes are 39% off; 7 of 8 go the right way. This missed our marks.", "The dopant's share past which rock salt is lower than wurtzite, against where it first appears in films: 33% off on 4 values (mark 25%). This missed our marks. It's 49% against 35 to 40% in AlScN, 37% against 58% in ZnMgO, and 19% against 30% in AlCrN.", "Other dopants weren't checked, nor the effects of vacancies or strain.", "VASP's r²SCAN+rVV10 differs by 1% on 7 energies (of 339 meV per formula unit on average).", "In undoped crystals, on 33 energies (of 350 meV per formula unit on average), the differences from the RPA are 3% for r²SCAN+rVV10, 5% for r²SCAN, 9% for PBEsol, 6% for LDA and 4% for HSE06.", "A doped cell's stress-free phases are searched twice, the second time harder. So a lower form may remain.", "Another quasi-random arrangement of the dopants changed 36 energies between phases by 5% on average, and 27 meV per formula unit at most."], "energy_over_the_wurtzite_phase_meV_per_formula_unit": {"layered hexagonal (held flat)": {"r²SCAN+rVV10": 238.3, "r²SCAN": 228.9, "PBEsol": 233.8, "LDA": 251.6, "HSE06": 228.4, "methods_agree_on_the_sign": "yes"}, "zinc blende": {"r²SCAN+rVV10": 51.9, "r²SCAN": 52.0, "PBEsol": 48.6, "LDA": 49.0, "HSE06": 53.1, "methods_agree_on_the_sign": "yes"}}, "lowest_of_these": {"r²SCAN+rVV10": "wurtzite", "r²SCAN": "wurtzite", "PBEsol": "wurtzite", "LDA": "wurtzite", "HSE06": "wurtzite"}, "changes": {"from": "BeO, stress-free", "the layered hexagonal (held flat) phase's energy over the wurtzite phase's, in meV per formula unit": {"r²SCAN+rVV10": -52.3, "r²SCAN": -36.1, "PBEsol": -63.7, "LDA": -83.5, "HSE06": -31.0, "methods_agree_on_the_sign": "yes"}, "the zinc blende phase's energy over the wurtzite phase's, in meV per formula unit": {"r²SCAN+rVV10": 38.3, "r²SCAN": 37.8, "PBEsol": 35.2, "LDA": 36.7, "HSE06": 37.3, "methods_agree_on_the_sign": "yes"}, "the wurtzite phase's gap, in eV": {"r²SCAN+rVV10": -2.05, "r²SCAN": -2.04, "PBEsol": -1.94, "LDA": -2.08, "HSE06": -2.06, "methods_agree_on_the_sign": "yes"}, "the wurtzite phase's last filled and first empty levels, in eV": {"HSE06": [-0.17, -2.22]}}, "phases": {"wurtzite": {"search": "PET-MAD relaxed 51 starts, of which 51 kept this phase, and r²SCAN+rVV10 refined 2.", "r²SCAN+rVV10": {"a_A": 2.844, "c_A": 4.504, "c_over_a": 1.584, "mean_u": 0.3846, "least_and_most_buckling_of_a_column_A": [0.24, 0.65], "volume_per_cation_site_A3": 15.77, "by_element": {"Be": {"coordination": 3.9, "bond_A": 1.665, "bader_charge_e": 1.76}, "Mg": {"coordination": 4.1, "bond_A": 1.916, "bader_charge_e": 1.73}, "O": {"coordination": 3.6, "bond_A": 1.693, "bader_charge_e": -1.75}}}, "r²SCAN": {"a_A": 2.849, "c_A": 4.512}, "PBEsol": {"a_A": 2.85, "c_A": 4.515}, "LDA": {"a_A": 2.82, "c_A": 4.469}, "gap_eV": {"r²SCAN+rVV10": 6.5, "r²SCAN": 6.52, "PBEsol": 5.58, "LDA": 5.86, "HSE06": 7.56}}, "layered hexagonal (held flat)": {"r²SCAN+rVV10": {"a_A": 2.869, "c_A": 4.715, "c_over_a": 1.644, "mean_u": 0.5, "least_and_most_buckling_of_a_column_A": [0.0, 0.0], "volume_per_cation_site_A3": 16.8, "by_element": {"Be": {"coordination": 3.0, "bond_A": 1.595, "bader_charge_e": 1.76}, "Mg": {"coordination": 4.1, "bond_A": 1.925, "bader_charge_e": 1.74}, "O": {"coordination": 2.6, "bond_A": 1.617, "bader_charge_e": -1.76}}}, "r²SCAN": {"a_A": 2.863, "c_A": 4.835}, "PBEsol": {"a_A": 2.888, "c_A": 4.618}, "LDA": {"a_A": 2.869, "c_A": 4.487}, "gap_eV": {"r²SCAN+rVV10": 5.5, "r²SCAN": 5.52, "PBEsol": 4.71, "LDA": 4.99, "HSE06": 6.51}, "last_filled_and_first_empty_levels'_shifts_from_the_wurtzite_phase_eV": {"HSE06": [0.49, -0.56]}}, "rock salt": {"search": "PET-MAD relaxed 27 starts, of which 0 kept this phase, and r²SCAN+rVV10 refined 2.", "not_found": "In r²SCAN+rVV10 it distorted past our own limit of 0.40 Å rms. It ended 0.83 Å rms from that lattice's sites. That end lies at +421.4 meV per formula unit from the wurtzite phase."}, "zinc blende": {"search": "PET-MAD relaxed 51 starts, of which 51 kept this phase, and r²SCAN+rVV10 refined 2.", "r²SCAN+rVV10": {"a_A": 3.985, "volume_per_cation_site_A3": 15.82, "by_element": {"Be": {"coordination": 3.9, "bond_A": 1.669, "bader_charge_e": 1.76}, "Mg": {"coordination": 4.0, "bond_A": 1.904, "bader_charge_e": 1.72}, "O": {"coordination": 3.6, "bond_A": 1.695, "bader_charge_e": -1.75}}}, "r²SCAN": {"a_A": 3.992}, "PBEsol": {"a_A": 3.994}, "LDA": {"a_A": 3.952}, "gap_eV": {"r²SCAN+rVV10": 6.37, "r²SCAN": 6.4, "PBEsol": 5.45, "LDA": 5.71, "HSE06": 7.44}, "last_filled_and_first_empty_levels'_shifts_from_the_wurtzite_phase_eV": {"HSE06": [-0.1, -0.22]}}}, "r²SCAN+rVV10_structure_of_the_wurtzite_phase": {"cell_A": [[8.531, 0.0, 0.0], [0.0, 9.851, 0.0], [0.0, 0.0, 9.008]], "fractional_positions": {"Be": "0.0002 0.0043 0.9926; 0.1585 0.2541 0.0024; 0.9962 0.1608 0.2482; 0.1599 0.4119 0.2468; 0.9897 0.0010 0.5021; 0.1439 0.2561 0.4987; 0.9904 0.1710 0.7483; 0.1521 0.4156 0.7512; 0.9982 0.4995 0.9954; 0.0035 0.6764 0.2535; 0.1467 0.9201 0.2641; 0.9904 0.4971 0.5046; 0.1488 0.7561 0.5070; 0.9858 0.6637 0.7453; 0.1546 0.9189 0.7459; 0.3286 0.1773 0.2696; 0.5074 0.4053 0.2619; 0.5163 0.2479 0.4998; 0.3337 0.4973 0.0038; 0.5040 0.7504 0.9978; 0.5163 0.9211 0.2636; 0.5174 0.7524 0.5105; 0.5056 0.9089 0.7463; 0.8374 0.2463 0.9946; 0.6732 0.1578 0.2629; 0.6794 0.9946 0.5050; 0.8338 0.2491 0.5062; 0.6787 0.1630 0.7433; 0.8395 0.4191 0.7526; 0.6619 0.5044 0.0001; 0.8382 0.7469 0.9940; 0.8414 0.9198 0.2537; 0.6826 0.5019 0.5101; 0.8344 0.7494 0.5047; 0.6813 0.6720 0.7516; 0.8425 0.9143 0.7459", "Mg": "0.1466 0.7511 0.9930; 0.3296 0.9999 0.0182; 0.5066 0.2584 0.0102; 0.3337 0.9938 0.4769; 0.3219 0.1622 0.7347; 0.5079 0.4158 0.7379; 0.3331 0.6730 0.2444; 0.3243 0.4922 0.4804; 0.3310 0.6713 0.7406; 0.6777 0.9931 0.9930; 0.8426 0.4110 0.2433; 0.6726 0.6720 0.2431", "O": "0.0001 0.0038 0.1868; 0.1577 0.2494 0.1915; 0.9928 0.1633 0.4362; 0.1304 0.4087 0.4270; 0.9958 0.0076 0.6853; 0.1349 0.2597 0.6816; 0.9973 0.1692 0.9366; 0.1616 0.4184 0.9425; 0.0208 0.5176 0.1787; 0.1492 0.7691 0.2038; 0.9946 0.6629 0.4409; 0.1340 0.9108 0.4419; 0.9966 0.5014 0.6900; 0.1355 0.7581 0.6925; 0.9742 0.6497 0.9257; 0.1495 0.9317 0.9253; 0.3315 0.0071 0.2371; 0.5033 0.2414 0.2211; 0.3258 0.1943 0.4521; 0.5286 0.4111 0.4488; 0.3322 0.9706 0.6921; 0.5225 0.2322 0.6779; 0.3152 0.1816 0.9479; 0.4985 0.4392 0.9470; 0.3353 0.4765 0.2095; 0.5032 0.7800 0.1770; 0.3335 0.6914 0.4653; 0.5319 0.9059 0.4417; 0.3075 0.4840 0.6914; 0.5284 0.7522 0.6895; 0.3428 0.6588 0.9654; 0.4971 0.8998 0.9249; 0.6720 0.0003 0.2070; 0.8315 0.2268 0.1816; 0.6759 0.1604 0.4449; 0.8328 0.4142 0.4569; 0.6763 0.9963 0.6931; 0.8331 0.2522 0.6892; 0.6847 0.1745 0.9237; 0.8333 0.4137 0.9466; 0.6484 0.4888 0.1809; 0.8550 0.7631 0.1802; 0.6729 0.6627 0.4548; 0.8357 0.9134 0.4409; 0.6931 0.5132 0.6934; 0.8354 0.7535 0.6871; 0.6704 0.6696 0.9469; 0.8584 0.9030 0.9282"}}, "run_times": ["one phase's search with PET-MAD, and its r²SCAN+rVV10 relaxations in our DFT code, 6 runs (96 atoms): 76 to 766 s each on 8 vCPUs (AMD EPYC 9755, Intel Xeon).", "one route's r²SCAN+rVV10 relaxations and elastic bands in our DFT code, with starts and steps from PET-MAD (96 atoms): 614 s on 8 vCPUs (AMD EPYC 9755).", "r²SCAN+rVV10 single points in our DFT code, with a search for lower electronic states and Bader charges (96 atoms): 390 s on 8 vCPUs (AMD EPYC 9755).", "the phases, bands and saddle relaxed again in r²SCAN, in our DFT code, with steps from PET-MAD (96 atoms): 531 s on 8 vCPUs (AMD EPYC 9755).", "r²SCAN single points in our DFT code, with a search for lower electronic states (96 atoms): 74 s on 8 vCPUs (AMD EPYC 9755).", "the phases, bands and saddle relaxed again in PBEsol, in our DFT code, with steps from PET-MAD (96 atoms): 451 s on 8 vCPUs (AMD EPYC 9755).", "PBEsol single points in our DFT code, with a search for lower electronic states (96 atoms): 42 s on 8 vCPUs (AMD EPYC 9755).", "the phases, bands and saddle relaxed again in LDA, in our DFT code, with steps from PET-MAD (96 atoms): 369 s on 8 vCPUs (AMD EPYC 9755).", "LDA single points in our DFT code, with a search for lower electronic states (96 atoms): 56 s on 8 vCPUs (AMD EPYC 9755).", "HSE06 single points in our DFT code, with a search for lower electronic states (96 atoms): 24 s on one H100."]}